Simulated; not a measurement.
{"series": "A free film of polar orthorhombic (Pca2₁) Hf0.5Zr0.5O2 with (001) faces, 6 layers of cations thick, at its crystal's own lattice, with n × (HCl taken up) on each face of the cell", "what_changes": "the number n", "about": "These values are gathered from the members' own records, and the series may have further members that aren't given here. A pair of members is compared in the methods that have both. The methods disagree on it if two put it in opposite orders, each by more than any stated margin, and it's otherwise too close to tell if one is within that margin. Signs are counted likewise. A percentage is null where the mean size is within the margin. Agreement between methods doesn't show that they're right.", "quantities": [{"quantity": "the film's energy over the compound's usual crystal, against free HCl at 0 K, in meV per cation", "methods_and_checks": ["Single points, in VASP unless another code is named, on r²SCAN+rVV10 structures that the learned potential PET-MAD searched, at 0 K with static nuclei. One-shot HSE06 is HSE06's energy and levels on r²SCAN+rVV10's orbitals, without self-consistency. It hasn't been checked against measurements. A search with twice the effort, from another seed, found a lower form, by over 0.02 J/m², in 3 of 34 films with an ending or moved ions that keep their phase. The largest gain was 0.09 J/m², or 8% of their mean surface energy. The records give the forms so found, but a film with no such start may have missed as much."], "members": [{"member": "n = 1", "note": "It has left its phase, as it was cut, and its middle fits the monoclinic (P2₁/c) crystal.", "r²SCAN+rVV10": 171.9, "r²SCAN": 142.4, "PBEsol": 128.9, "LDA": 128.0, "one-shot HSE06": 132.2, "HSE06": 131.9}, {"member": "n = 2", "note": "It has left its phase, as it was cut, and its middle fits the polar orthorhombic (Pca2₁) crystal.", "r²SCAN+rVV10": -12.0, "r²SCAN": 12.5, "PBEsol": 1.2, "LDA": -85.7, "one-shot HSE06": 48.6, "HSE06": 47.6}], "agreement": {"margin": 3.0, "all methods": {"on_each_member's_sign": {"agree": 1, "disagree": 1}, "on_each_pair's_order": {"agree": 1, "disagree": 0}}, "r²SCAN against r²SCAN+rVV10": {"on_each_member's_sign": {"agree": 1, "disagree": 1}, "on_each_pair's_order": {"agree": 1, "disagree": 0}, "mean_difference": -2.5, "mean_absolute_difference_as_percent_of_the_mean_size": 29.4, "mean_absolute_difference_in_changes_between_members_as_percent_of_their_mean_size": 29.4}, "PBEsol against r²SCAN+rVV10": {"on_each_member's_sign": {"agree": 1, "disagree": 0, "too_close_to_tell": 1}, "on_each_pair's_order": {"agree": 1, "disagree": 0}, "mean_difference": -14.9, "mean_absolute_difference_as_percent_of_the_mean_size": 30.6, "mean_absolute_difference_in_changes_between_members_as_percent_of_their_mean_size": 30.6}, "LDA against r²SCAN+rVV10": {"on_each_member's_sign": {"agree": 2, "disagree": 0}, "on_each_pair's_order": {"agree": 1, "disagree": 0}, "mean_difference": -58.8, "mean_absolute_difference_as_percent_of_the_mean_size": 63.9, "mean_absolute_difference_in_changes_between_members_as_percent_of_their_mean_size": 16.2}, "one-shot HSE06 against r²SCAN+rVV10": {"on_each_member's_sign": {"agree": 1, "disagree": 1}, "on_each_pair's_order": {"agree": 1, "disagree": 0}, "mean_difference": 10.4, "mean_absolute_difference_as_percent_of_the_mean_size": 54.5, "mean_absolute_difference_in_changes_between_members_as_percent_of_their_mean_size": 54.5}, "HSE06 against r²SCAN+rVV10": {"on_each_member's_sign": {"agree": 1, "disagree": 1}, "on_each_pair's_order": {"agree": 1, "disagree": 0}, "mean_difference": 9.8, "mean_absolute_difference_as_percent_of_the_mean_size": 54.2, "mean_absolute_difference_in_changes_between_members_as_percent_of_their_mean_size": 54.2}}}, {"quantity": "the film's gap, in eV", "methods_and_checks": ["Single points, in VASP unless another code is named, on r²SCAN+rVV10 structures that the learned potential PET-MAD searched, at 0 K with static nuclei. One-shot HSE06 is HSE06's energy and levels on r²SCAN+rVV10's orbitals, without self-consistency. The crystals' ionisation energies in HSE06, one-shot or self-consistent, against 9 from photoemission on oxides and GaN: 7% off on average (our mark is 10%), and 3 are too large in size; the changes between them are 71% off (mark 50%), and 24 of 27 go the right way. This missed our marks. A search with twice the effort, from another seed, found a lower form, by over 0.02 J/m², in 3 of 34 films with an ending or moved ions that keep their phase. The largest gain was 0.09 J/m², or 8% of their mean surface energy. The records give the forms so found, but a film with no such start may have missed as much. With hydrogen on the faces, the levels depend on which of several nearly tied arrangements is lowest. In 33 of our first 94 watered films with several forms, those within 0.1 eV of each other differed by over 0.5 eV in the vacuum's step, and by up to 1.9 eV, or 30% of an ionisation energy. One-shot gaps are wider than self-consistent ones by 10% in TiO2, 32% in CeO2, and within 5% of them in our other compounds that had both."], "members": [{"member": "n = 1", "note": "It has left its phase, as it was cut, and its middle fits the monoclinic (P2₁/c) crystal.", "r²SCAN+rVV10": 3.95, "one-shot HSE06": 5.09, "HSE06": 4.97}, {"member": "n = 2", "note": "It has left its phase, as it was cut, and its middle fits the polar orthorhombic (Pca2₁) crystal.", "r²SCAN+rVV10": 3.93, "one-shot HSE06": 5.04, "HSE06": 4.87}], "agreement": {"margin": 0.05, "all methods": {"on_each_member's_sign": {"agree": 2, "disagree": 0}, "on_each_pair's_order": {"agree": 0, "disagree": 0, "too_close_to_tell": 1}}, "one-shot HSE06 against r²SCAN+rVV10": {"on_each_member's_sign": {"agree": 2, "disagree": 0}, "on_each_pair's_order": {"agree": 0, "disagree": 0, "too_close_to_tell": 1}, "mean_difference": 1.12, "mean_absolute_difference_as_percent_of_the_mean_size": 28.6, "mean_absolute_difference_in_changes_between_members_as_percent_of_their_mean_size": null}, "HSE06 against r²SCAN+rVV10": {"on_each_member's_sign": {"agree": 2, "disagree": 0}, "on_each_pair's_order": {"agree": 0, "disagree": 0, "too_close_to_tell": 1}, "mean_difference": 0.98, "mean_absolute_difference_as_percent_of_the_mean_size": 24.9, "mean_absolute_difference_in_changes_between_members_as_percent_of_their_mean_size": null}}}, {"quantity": "the vacuum's level beside the polarisation's negative face, over that beside its positive one, in eV", "methods_and_checks": ["Single points, in VASP unless another code is named, on r²SCAN+rVV10 structures that the learned potential PET-MAD searched, at 0 K with static nuclei. One-shot HSE06 is HSE06's energy and levels on r²SCAN+rVV10's orbitals, without self-consistency. It hasn't been checked against measurements. A search with twice the effort, from another seed, found a lower form, by over 0.02 J/m², in 3 of 34 films with an ending or moved ions that keep their phase. The largest gain was 0.09 J/m², or 8% of their mean surface energy. The records give the forms so found, but a film with no such start may have missed as much. With hydrogen on the faces, the levels depend on which of several nearly tied arrangements is lowest. In 33 of our first 94 watered films with several forms, those within 0.1 eV of each other differed by over 0.5 eV in the vacuum's step, and by up to 1.9 eV, or 30% of an ionisation energy."], "members": [{"member": "n = 1", "note": "It has left its phase, as it was cut, and its middle fits the monoclinic (P2₁/c) crystal.", "r²SCAN+rVV10": -0.41, "r²SCAN": -0.41, "PBEsol": -0.4, "LDA": -0.42}, {"member": "n = 2", "note": "It has left its phase, as it was cut, and its middle fits the polar orthorhombic (Pca2₁) crystal.", "r²SCAN+rVV10": 0.0, "r²SCAN": 0.0, "PBEsol": 0.0, "LDA": 0.0}], "agreement": {"margin": 0.05, "all methods": {"on_each_member's_sign": {"agree": 1, "disagree": 0, "too_close_to_tell": 1}, "on_each_pair's_order": {"agree": 1, "disagree": 0}}, "r²SCAN against r²SCAN+rVV10": {"on_each_member's_sign": {"agree": 1, "disagree": 0, "too_close_to_tell": 1}, "on_each_pair's_order": {"agree": 1, "disagree": 0}, "mean_difference": 0.0, "mean_absolute_difference_as_percent_of_the_mean_size": 0.0, "mean_absolute_difference_in_changes_between_members_as_percent_of_their_mean_size": 0.0}, "PBEsol against r²SCAN+rVV10": {"on_each_member's_sign": {"agree": 1, "disagree": 0, "too_close_to_tell": 1}, "on_each_pair's_order": {"agree": 1, "disagree": 0}, "mean_difference": 0.005, "mean_absolute_difference_as_percent_of_the_mean_size": 2.4, "mean_absolute_difference_in_changes_between_members_as_percent_of_their_mean_size": 2.4}, "LDA against r²SCAN+rVV10": {"on_each_member's_sign": {"agree": 1, "disagree": 0, "too_close_to_tell": 1}, "on_each_pair's_order": {"agree": 1, "disagree": 0}, "mean_difference": -0.005, "mean_absolute_difference_as_percent_of_the_mean_size": 2.4, "mean_absolute_difference_in_changes_between_members_as_percent_of_their_mean_size": 2.4}}}]}